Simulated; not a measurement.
{"formula": "SrCrCoP2", "space_group": "I-4m2", "property": "altermagnetism and spin splitting", "method": {"name": "r²SCAN", "program": "dft", "known_error": "Its classing of a given order agreed with a second analysis for all 137 antiferromagnets in our tests, so it is as sure as the calculated order and structure."}, "notes": ["In the calculated order, spins are opposed in all of the Co–Cr pairs at 2.74 Å and in none of the Co–Co pairs at 3.88 Å. The real crystal's pattern can be another.", "The remaining notes are on the crystal's structure and ground state.", "r²SCAN can give a metal moments that are too large, or that the real one lacks, and can choose the wrong order."], "caution": "The crystal's structure or ground state is in some doubt; see the notes after the results.", "values": {"is_altermagnet": false, "largest_spin_moment_within_a_sphere_μB": 2.34}, "structure": {"cell": {"a": 3.877, "c": 11.736}, "sites": [["Sr", "2a", 0, 0, 0], ["Cr", "2c", 0, 0.5, 0.25], ["Co", "2d", 0, 0.5, 0.75], ["P", "4e", 0, 0, 0.352]], "relaxed_in": "r²SCAN", "starting_structure": "a calculated one from the Alexandria database"}, "ground_state": {"method": "r²SCAN", "program": "dft", "energy_above_hull_meV_per_atom": 0, "magnetic_order": "antiferromagnetic", "kind_of_order_is_decided_in_this_method": false}, "notes_on_the_results": {"notes": ["It isn't an altermagnet, since a translation takes one spin's atoms to the other's, which makes the two spins' bands the same at every k-point. None of the orders that were searched is one.", "The remaining notes are on the crystal's structure and ground state.", "The magnetic order is undecided, since the lowest states are too close to rank with confidence."]}}